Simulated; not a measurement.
{"formula": "ScZrPtCu", "space_group": "F-43m", "property": "plasma frequency and Fermi velocity", "method": {"name": "r²SCAN", "program": "The DFT code and BoltzTraP2 26.3.1", "known_error": "In our tests on 28 metals, its plasma frequencies missed the measured ones by 13% in the median and were mostly too high, most of all in the magnets Fe and FeSn, at 1.7 and 2.6 times the measured."}, "notes": ["BoltzTraP2 interpolated the bands from 256 irreducible k-points. The sums over the Fermi surface are at 300 K, without spin–orbit coupling. The plasma frequency is Drude's, unscreened. All electrons are taken to have one mean free path λ, which isn't calculated. Correlations that make electrons heavier are left out."], "structure": {"cell": {"a": 6.568}, "sites": [["Sc", "4a", 0, 0, 0], ["Zr", "4b", 0.5, 0.5, 0.5], ["Pt", "4c", 0.25, 0.25, 0.25], ["Cu", "4d", 0.75, 0.75, 0.75]], "relaxed_in": "r²SCAN", "starting_structure": "a calculated one from the Open Quantum Materials Database"}, "values": {"plasma_frequency_eV": 3.57, "rms_fermi_velocity_1e5_m_per_s": 3.25, "resistivity_times_mean_free_path_1e-16_ohm_m2": 13.4}, "ground_state": {"method": "r²SCAN", "program": "dft", "energy_above_hull_meV_per_atom": 66, "magnetic_order": "none"}, "notes_on_the_results": {"notes": ["On their own k-mesh, these sums have 0.82 states per eV and atom at the Fermi level."]}, "run_times": {"this_property": ["r²SCAN single point with band energies, 5 runs (4 atoms, 9×9×9 k-mesh): from 7 s (bands at 45 k-points) to 21 s (bands at 320 k-points) on 4 vCPUs (AMD EPYC), summing to 64 s.", "BoltzTraP2, band interpolation and Boltzmann transport, 3 runs (4 atoms, 4 bands): from 7 s (104 irreducible k-points) to 8 s (45 irreducible k-points) on 4 vCPUs (AMD EPYC), summing to 22 s.", "Together these used 5.7 vCPU-minutes."]}}